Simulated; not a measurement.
{"formula": "La5N4F", "space_group": "Immm", "property": "band gap", "method": {"name": "HSE06, without phonons or spin–orbit coupling", "program": "dft", "known_error": "In our tests HSE06 closed several narrow gaps, of up to 0.3 eV, and an optical one of 0.75 eV. A zero can also be false where the real crystal has a lower symmetry."}, "notes": ["The calculation keeps the crystal's symmetry, so it could miss a gap that needs orbitals or charges to order, or atoms to pair."], "structure": {"cell": {"a": 3.715, "b": 5.285, "c": 18.766}, "sites": [["La", "2a", 0, 0, 0], ["La", "4i", 0, 0, 0.1996], ["La", "4i", 0, 0, 0.3907], ["N", "4j", 0.5, 0, 0.0961], ["N", "4j", 0.5, 0, 0.3052], ["F", "2d", 0.5, 0, 0.5]], "relaxed_in": "r²SCAN", "starting_structure": "a calculated one from the Alexandria database"}, "values": {"band_gap_eV": 0.0}, "ground_state": {"method": "r²SCAN", "program": "dft", "energy_above_hull_meV_per_atom": 30, "band_gap_eV": 0.0, "magnetic_order": "none"}, "run_times": {"this_property": ["HSE06 single point with band energies (10 atoms, 100 k-points, bands at 10 k-points): 4.6 min on 16 vCPUs (AMD EPYC)."]}}